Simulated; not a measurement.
{"formula": "Rb2Mo3O10", "space_group": "C2/c", "property": "infrared spectrum", "method": {"name": "r²SCAN, from the harmonic vibrations at Γ and the Born charges", "program": "dft", "known_error": "In our tests of r²SCAN on 200 measured infrared and Raman lines of 41 crystals, half of the frequencies were within 1.6% and nine in ten within 7%, soft ones worst, but no intensity was compared with a measurement."}, "notes": ["By symmetry, the optical modes are 22Ag + 23Bg, seen in Raman spectra alone; and 21Au + 21Bu, seen in infrared spectra alone.", "Only a few kinds of bond are examined in naming a mode's motion, so it may also stretch others.", "The lines are at their harmonic, transverse frequencies. Stability away from Γ wasn't calculated. Intensities are areas, averaged over directions and for a mole of the formula as it's written. A relative one has the largest as 100, and is null where symmetry forbids the line. Brackets give the direction of the field that is absorbed. Only the main shares of the kinetic energy are given.", "The remaining notes are on the crystal's structure and ground state.", "In a wide-gap oxide of Ti, V, Nb, Ta, Mo or W, the gap in r²SCAN is typically 0 to 15% below the measured edge of absorption, by our tests."], "caution": "Some of these results are doubtful; see the notes after them.", "values": {"infrared_active_lines": 42, "strongest_line_cm-1": 701, "its_intensity_km_per_mol": 1349, "total_intensity_km_per_mol": 8841, "highest_polar_longitudinal_frequency_cm-1": 986, "lines": [{"frequency_cm-1": 37, "symmetry": "Bg", "relative_intensity": null, "raman_active": true, "kinetic_energy": "Rb 55%, O 28%, Mo 17%"}, {"frequency_cm-1": 43, "symmetry": "Bg", "relative_intensity": null, "raman_active": true, "kinetic_energy": "O 61%, Rb 21%, Mo 18%"}, {"frequency_cm-1": 45, "symmetry": "Bu (⊥ b)", "relative_intensity": 0, "raman_active": false, "kinetic_energy": "O 55%, Mo 41%"}, {"frequency_cm-1": 55, "symmetry": "Bg", "relative_intensity": null, "raman_active": true, "kinetic_energy": "O 59%, Mo 23%, Rb 17%"}, {"frequency_cm-1": 56, "symmetry": "Ag", "relative_intensity": null, "raman_active": true, "kinetic_energy": "Rb 67%, O 18%"}, {"frequency_cm-1": 57, "symmetry": "Au (∥ b)", "relative_intensity": 0, "raman_active": false, "kinetic_energy": "Rb 59%, O 22%, Mo 19%"}, {"frequency_cm-1": 62, "symmetry": "Bu (⊥ b)", "relative_intensity": 3, "raman_active": false, "kinetic_energy": "O 48%, Rb 42%"}, {"frequency_cm-1": 65, "symmetry": "Ag", "relative_intensity": null, "raman_active": true, "kinetic_energy": "Rb 94%"}, {"frequency_cm-1": 66, "symmetry": "Au (∥ b)", "relative_intensity": 0, "raman_active": false, "kinetic_energy": "Rb 56%, Mo 23%, O 21%"}, {"frequency_cm-1": 72, "symmetry": "Bu (⊥ b)", "relative_intensity": 0, "raman_active": false, "kinetic_energy": "Rb 94%"}, {"frequency_cm-1": 73, "symmetry": "Bg", "relative_intensity": null, "raman_active": true, "kinetic_energy": "Rb 48%, Mo 30%, O 22%"}, {"frequency_cm-1": 75, "symmetry": "Au (∥ b)", "relative_intensity": 5, "raman_active": false, "kinetic_energy": "Rb 68%, Mo 17%"}, {"frequency_cm-1": 75, "symmetry": "Ag", "relative_intensity": null, "raman_active": true, "kinetic_energy": "Rb 91%"}, {"frequency_cm-1": 75, "symmetry": "Bg", "relative_intensity": null, "raman_active": true, "kinetic_energy": "Rb 65%, O 17%, Mo 17%"}, {"frequency_cm-1": 81, "symmetry": "Ag", "relative_intensity": null, "raman_active": true, "kinetic_energy": "O 43%, Mo 37%, Rb 20%"}, {"frequency_cm-1": 82, "symmetry": "Bu (⊥ b)", "relative_intensity": 5, "raman_active": false, "kinetic_energy": "Rb 60%, Mo 24%, O 16%"}, {"frequency_cm-1": 87, "symmetry": "Au (∥ b)", "relative_intensity": 0, "raman_active": false, "kinetic_energy": "Rb 59%, O 27%"}, {"frequency_cm-1": 92, "symmetry": "Bu (⊥ b)", "relative_intensity": 0, "raman_active": false, "kinetic_energy": "O 55%, Mo 38%"}, {"frequency_cm-1": 99, "symmetry": "Bg", "relative_intensity": null, "raman_active": true, "kinetic_energy": "Rb 40%, O 39%, Mo 21%"}, {"frequency_cm-1": 101, "symmetry": "Au (∥ b)", "relative_intensity": 0, "raman_active": false, "kinetic_energy": "O 63%, Mo 19%, Rb 18%"}, {"frequency_cm-1": 102, "symmetry": "Bg", "relative_intensity": null, "raman_active": true, "kinetic_energy": "Rb 49%, O 30%, Mo 22%"}, {"frequency_cm-1": 103, "symmetry": "Ag", "relative_intensity": null, "raman_active": true, "kinetic_energy": "O 42%, Mo 34%, Rb 24%"}, {"frequency_cm-1": 103, "symmetry": "Bu (⊥ b)", "relative_intensity": 3, "raman_active": false, "kinetic_energy": "O 53%, Rb 33%"}, {"frequency_cm-1": 110, "symmetry": "Au (∥ b)", "relative_intensity": 0, "raman_active": false, "kinetic_energy": "Mo 48%, O 44%"}, {"frequency_cm-1": 120, "symmetry": "Ag", "relative_intensity": null, "raman_active": true, "kinetic_energy": "O 72%, Mo 26%"}, {"frequency_cm-1": 134, "symmetry": "Bg", "relative_intensity": null, "raman_active": true, "kinetic_energy": "O 65%, Mo 32%"}, {"frequency_cm-1": 139, "symmetry": "Au (∥ b)", "relative_intensity": 0, "raman_active": false, "kinetic_energy": "O 91%"}, {"frequency_cm-1": 150, "symmetry": "Bu (⊥ b)", "relative_intensity": 2, "raman_active": false, "kinetic_energy": "O 82%, Mo 15%"}, {"frequency_cm-1": 160, "symmetry": "Bu (⊥ b)", "relative_intensity": 4, "raman_active": false, "kinetic_energy": "O 71%, Mo 29%"}, {"frequency_cm-1": 162, "symmetry": "Ag", "relative_intensity": null, "raman_active": true, "kinetic_energy": "O 78%, Mo 20%"}, {"frequency_cm-1": 187, "symmetry": "Bg", "relative_intensity": null, "raman_active": true, "kinetic_energy": "O 82%, Mo 18%"}, {"frequency_cm-1": 198, "symmetry": "Bg", "relative_intensity": null, "raman_active": true, "kinetic_energy": "O 61%, Mo 39%"}, {"frequency_cm-1": 199, "symmetry": "Au (∥ b)", "relative_intensity": 0, "raman_active": false, "kinetic_energy": "O 90%"}, {"frequency_cm-1": 200, "symmetry": "Ag", "relative_intensity": null, "raman_active": true, "kinetic_energy": "O 66%, Mo 33%"}, {"frequency_cm-1": 207, "symmetry": "Ag", "relative_intensity": null, "raman_active": true, "kinetic_energy": "O 61%, Mo 39%"}, {"frequency_cm-1": 208, "symmetry": "Bu (⊥ b)", "relative_intensity": 21, "raman_active": false, "kinetic_energy": "Mo 50%, O 49%"}, {"frequency_cm-1": 216, "symmetry": "Bg", "relative_intensity": null, "raman_active": true, "kinetic_energy": "O 66%, Mo 34%"}, {"frequency_cm-1": 218, "symmetry": "Au (∥ b)", "relative_intensity": 0, "raman_active": false, "kinetic_energy": "Mo 57%, O 43%"}, {"frequency_cm-1": 222, "symmetry": "Ag", "relative_intensity": null, "raman_active": true, "kinetic_energy": "O 88%"}, {"frequency_cm-1": 228, "symmetry": "Bu (⊥ b)", "relative_intensity": 14, "raman_active": false, "kinetic_energy": "O 74%, Mo 25%"}, {"frequency_cm-1": 248, "symmetry": "Bg", "relative_intensity": null, "raman_active": true, "kinetic_energy": "O 69%, Mo 31%"}, {"frequency_cm-1": 259, "symmetry": "Ag", "relative_intensity": null, "raman_active": true, "kinetic_energy": "O 85%, Mo 15%"}, {"frequency_cm-1": 261, "symmetry": "Au (∥ b)", "relative_intensity": 4, "raman_active": false, "kinetic_energy": "O 83%, Mo 17%"}, {"frequency_cm-1": 266, "symmetry": "Bu (⊥ b)", "relative_intensity": 3, "raman_active": false, "kinetic_energy": "O 74%, Mo 26%"}, {"frequency_cm-1": 270, "symmetry": "Bg", "relative_intensity": null, "raman_active": true, "kinetic_energy": "O 78%, Mo 22%"}, {"frequency_cm-1": 282, "symmetry": "Ag", "relative_intensity": null, "raman_active": true, "kinetic_energy": "O 53%, Mo 47%"}, {"frequency_cm-1": 284, "symmetry": "Bg", "relative_intensity": null, "raman_active": true, "kinetic_energy": "Mo 51%, O 49%"}, {"frequency_cm-1": 309, "symmetry": "Au (∥ b)", "relative_intensity": 0, "raman_active": false, "kinetic_energy": "O 99%"}, {"frequency_cm-1": 318, "symmetry": "Bu (⊥ b)", "relative_intensity": 1, "raman_active": false, "kinetic_energy": "O 96%"}, {"frequency_cm-1": 328, "symmetry": "Bu (⊥ b)", "relative_intensity": 15, "raman_active": false, "kinetic_energy": "O 88%"}, {"frequency_cm-1": 343, "symmetry": "Ag", "relative_intensity": null, "raman_active": true, "kinetic_energy": "O 96%"}, {"frequency_cm-1": 344, "symmetry": "Bg", "relative_intensity": null, "raman_active": true, "kinetic_energy": "O 87%"}, {"frequency_cm-1": 345, "symmetry": "Au (∥ b)", "relative_intensity": 0, "raman_active": false, "kinetic_energy": "O 91%"}, {"frequency_cm-1": 356, "symmetry": "Bu (⊥ b)", "relative_intensity": 1, "raman_active": false, "kinetic_energy": "O 85%"}, {"frequency_cm-1": 361, "symmetry": "Au (∥ b)", "relative_intensity": 2, "raman_active": false, "kinetic_energy": "O 85%"}, {"frequency_cm-1": 369, "symmetry": "Ag", "relative_intensity": null, "raman_active": true, "kinetic_energy": "O 80%, Mo 20%"}, {"frequency_cm-1": 372, "symmetry": "Bg", "relative_intensity": null, "raman_active": true, "kinetic_energy": "O 74%, Mo 26%"}, {"frequency_cm-1": 383, "symmetry": "Au (∥ b)", "relative_intensity": 2, "raman_active": false, "kinetic_energy": "O 89%"}, {"frequency_cm-1": 386, "symmetry": "Ag", "relative_intensity": null, "raman_active": true, "kinetic_energy": "O 70%, Mo 30%"}, {"frequency_cm-1": 473, "symmetry": "Bu (⊥ b)", "relative_intensity": 10, "raman_active": false, "kinetic_energy": "O 87%"}, {"frequency_cm-1": 480, "symmetry": "Au (∥ b)", "relative_intensity": 0, "raman_active": false, "kinetic_energy": "O 88%"}, {"frequency_cm-1": 482, "symmetry": "Ag", "relative_intensity": null, "raman_active": true, "kinetic_energy": "O 94%"}, {"frequency_cm-1": 504, "symmetry": "Bg", "relative_intensity": null, "raman_active": true, "kinetic_energy": "O 82%, Mo 18%", "motion": "stretches Mo–O"}, {"frequency_cm-1": 539, "symmetry": "Au (∥ b)", "relative_intensity": 18, "raman_active": false, "kinetic_energy": "O 82%, Mo 18%", "motion": "stretches Mo–O"}, {"frequency_cm-1": 547, "symmetry": "Bu (⊥ b)", "relative_intensity": 90, "raman_active": false, "kinetic_energy": "O 77%, Mo 23%", "motion": "stretches Mo–O"}, {"frequency_cm-1": 571, "symmetry": "Ag", "relative_intensity": null, "raman_active": true, "kinetic_energy": "O 97%"}, {"frequency_cm-1": 574, "symmetry": "Bg", "relative_intensity": null, "raman_active": true, "kinetic_energy": "O 95%"}, {"frequency_cm-1": 575, "symmetry": "Bu (⊥ b)", "relative_intensity": 80, "raman_active": false, "kinetic_energy": "O 89%", "motion": "stretches Mo–O"}, {"frequency_cm-1": 632, "symmetry": "Bg", "relative_intensity": null, "raman_active": true, "kinetic_energy": "O 91%", "motion": "stretches Mo–O"}, {"frequency_cm-1": 674, "symmetry": "Ag", "relative_intensity": null, "raman_active": true, "kinetic_energy": "O 93%", "motion": "stretches Mo–O"}, {"frequency_cm-1": 701, "symmetry": "Au (∥ b)", "relative_intensity": 100, "raman_active": false, "kinetic_energy": "O 89%", "motion": "stretches Mo–O"}, {"frequency_cm-1": 727, "symmetry": "Bg", "relative_intensity": null, "raman_active": true, "kinetic_energy": "O 94%", "motion": "stretches Mo–O"}, {"frequency_cm-1": 732, "symmetry": "Bu (⊥ b)", "relative_intensity": 82, "raman_active": false, "kinetic_energy": "O 91%", "motion": "stretches Mo–O"}, {"frequency_cm-1": 732, "symmetry": "Au (∥ b)", "relative_intensity": 5, "raman_active": false, "kinetic_energy": "O 90%", "motion": "stretches Mo–O"}, {"frequency_cm-1": 766, "symmetry": "Ag", "relative_intensity": null, "raman_active": true, "kinetic_energy": "O 93%", "motion": "stretches Mo–O"}, {"frequency_cm-1": 904, "symmetry": "Bu (⊥ b)", "relative_intensity": 82, "raman_active": false, "kinetic_energy": "O 81%, Mo 19%", "motion": "stretches Mo–O"}, {"frequency_cm-1": 911, "symmetry": "Ag", "relative_intensity": null, "raman_active": true, "kinetic_energy": "O 80%, Mo 20%", "motion": "stretches Mo–O"}, {"frequency_cm-1": 920, "symmetry": "Bu (⊥ b)", "relative_intensity": 5, "raman_active": false, "kinetic_energy": "O 82%, Mo 18%", "motion": "stretches Mo–O"}, {"frequency_cm-1": 924, "symmetry": "Au (∥ b)", "relative_intensity": 33, "raman_active": false, "kinetic_energy": "O 85%", "motion": "stretches Mo–O"}, {"frequency_cm-1": 926, "symmetry": "Bg", "relative_intensity": null, "raman_active": true, "kinetic_energy": "O 81%, Mo 19%", "motion": "stretches Mo–O"}, {"frequency_cm-1": 936, "symmetry": "Bg", "relative_intensity": null, "raman_active": true, "kinetic_energy": "O 82%, Mo 18%", "motion": "stretches Mo–O"}, {"frequency_cm-1": 956, "symmetry": "Bu (⊥ b)", "relative_intensity": 41, "raman_active": false, "kinetic_energy": "O 91%", "motion": "stretches Mo–O"}, {"frequency_cm-1": 957, "symmetry": "Au (∥ b)", "relative_intensity": 0, "raman_active": false, "kinetic_energy": "O 89%", "motion": "stretches Mo–O"}, {"frequency_cm-1": 957, "symmetry": "Ag", "relative_intensity": null, "raman_active": true, "kinetic_energy": "O 92%", "motion": "stretches Mo–O"}, {"frequency_cm-1": 969, "symmetry": "Au (∥ b)", "relative_intensity": 20, "raman_active": false, "kinetic_energy": "O 89%", "motion": "stretches Mo–O"}, {"frequency_cm-1": 971, "symmetry": "Bg", "relative_intensity": null, "raman_active": true, "kinetic_energy": "O 89%", "motion": "stretches Mo–O"}, {"frequency_cm-1": 985, "symmetry": "Ag", "relative_intensity": null, "raman_active": true, "kinetic_energy": "O 89%", "motion": "stretches Mo–O"}]}, "structure": {"cell": {"a": 14.16, "b": 8.179, "c": 9.232, "beta": 97.91}, "sites": [["Rb", "8f", 0.1815, 0.0851, 0.1592], ["Mo", "4e", 0, 0.7874, 0.25], ["Mo", "8f", 0.1079, 0.4283, 0.5227], ["O", "8f", 0.0248, 0.4205, 0.9068], ["O", "8f", 0.0517, 0.0823, 0.883], ["O", "8f", 0.1193, 0.2754, 0.6814], ["O", "8f", 0.142, 0.3103, 0.3859], ["O", "8f", 0.2002, 0.4395, 0.0817]], "relaxed_in": "r²SCAN", "starting_structure": "a calculated one from the Materials Project"}, "ground_state": {"method": "r²SCAN", "program": "dft", "energy_above_hull_meV_per_atom": 0, "magnetic_order": "none"}, "notes_on_the_results": {"notes": ["The second strongest line, at 547 cm⁻¹, is 90% as strong as the strongest, so a small error could make them change places.", "The Born charges, as means over directions and each element's atoms, are 1.38 for Rb, 4.26 for Mo and −1.55 for O. A line's dipole needn't follow from the mean Born charges, since their principal values run from 3.00 to 6.25 for Mo and from −3.92 to −0.38 for O."]}, "run_times": {"this_property": ["r²SCAN DFPT Γ-point phonons, permittivity and Born charges with their ground state (30 atoms, 18 k-points, further k-points of its own for the field's response): 1.9 min on 16 vCPUs (Intel Xeon)."]}}